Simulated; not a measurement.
{"formula": "CrAsO4", "space_group": "Imma", "property": "lattice thermal conductivity", "of": {"temperature_K": 600}, "method": {"name": "the phonons' Boltzmann equation with three-phonon, four-phonon and isotope scattering but none by spins, and wave-like tunnelling between branches, on forces from r²SCAN+U", "program": "The DFT code, phono3py 4.13 and FourPhonon 1.3, with our own scripts for the force constants", "known_error": "Our test against measurement left out runs that failed such a check."}, "notes": ["The crystal is taken as perfectly ordered, and any mixing of its elements on one kind of site, as in a solid solution, would usually lower the conductivity, and greatly if their masses differ widely.", "An element's sites are numbered in the order in which the structure lists them.", "Wavevectors q are in the reciprocal axes of the conventional cell.", "The remaining notes are on the crystal's structure and ground state.", "A real form can lie above another if it is made at high pressure or temperature. DFT can also misrank two forms, as r²SCAN puts rutile above anatase, and hcp Co above bcc.", "In our tests on oxides, the gap in r²SCAN with a U missed measured ones by 0.5 eV on average, and was about as often too wide as too narrow.", "r²SCAN+U can choose the wrong magnetic order, or give one to a crystal that really has none."], "caution": "Some of these results are doubtful; see the notes after them.", "structure": {"cell": {"a": 10.622, "b": 13.338, "c": 6.499}, "sites": [["Cr", "4a", 0, 0, 0], ["Cr", "8g", 0.25, 0.1357, 0.25], ["As", "4e", 0, 0.25, 0.061], ["As", "8g", 0.25, 0.5742, 0.25], ["O", "8h", 0, 0.144, 0.9248], ["O", "8i", 0.1287, 0.25, 0.2199], ["O", "16j", 0.1357, 0.0184, 0.2078], ["O", "16j", 0.2146, 0.1414, 0.5452]], "relaxed_in": "r²SCAN+U (U = 1 eV on Cr)", "starting_structure": "a calculated one from the Materials Project"}, "values": {"conductivity_W_per_m_K": null}, "ground_state": {"method": "r²SCAN+U", "program": "dft", "energy_above_hull_meV_per_atom": 17, "magnetic_order": "ferrimagnetic", "kind_of_order_is_decided_in_this_method": false}, "notes_on_the_results": {"notes": ["The conductivity isn't settled, since the mesh of phonons is too coarse for it.", "The solution itself came to 5.79 W/(m K), as a mean over directions. That and the figures below may be far off, and count as no values. The force constants were fitted to the forces in 40 randomly displaced supercells, with Born charges found by perturbation theory with PBEsol+U, on the crystal as relaxed in that, with a U of 2.8 eV on Cr.", "By direction, the solution came to 4.69 W/(m K) along a, 5.75 along b and 6.93 along c.", "The forces are those of the ferrimagnetic state that was calculated, at 0 K. Its spins then have less symmetry than the crystal, so the fit averages the force constants over their domains, and misses the harmonic forces by 0.3%. Heat that the spins carry is left out, and so is their scattering of phonons. That scattering would lower the lattice's part, above all where the spins are disordered. In our test at 300 K, MnF₂, MnO and MnTe, and NiO and Fe₂O₃ with a U, came out at 0.7 to 1.4 times their measured conductivities, but Cr₂O₃ at 3.4 times.", "The heat capacity is 2.90 MJ/(m³ K). In displacements as large as classical thermal motion's, the cubic forces are 20% of the harmonic ones. The strongest bonds set that figure, which says little of a loosely held atom. Over all the modes, most of which carry little heat, the phonons' widths are on average 2.5% of their frequencies. Four-phonon collisions make 10% of the scattering of those that carry the heat.", "Half of the heat is carried by phonons below 63 cm⁻¹, and nine tenths below 153, in a spectrum that reaches 992. Half is carried by free paths of over 46 nm, in modes that hold 0.51% of the heat capacity. Half is carried by phonons that are faster than 3.3 km/s, and half by those that live longer than 12 ps. These medians follow whichever modes still carry the heat, so more scattering can raise them.", "By frequency, in steps of 50 cm⁻¹ from zero, the shares of the heat are 25, 54, 11, 3, 2 and 1%, with 4% above 300. By branch, counted from the lowest at each wavevector, the first 6 carry 27, 27, 22, 5, 2 and 1%, and the other 102 together 17%.", "These are the 8 modes with the largest shares of the heat on this mesh of 126 wavevectors, each with its number of equivalent wavevectors, its frequency, speed and lifetime, and their joint share: branch 1 at q = (0, 0, 1/7), ×2, 26 cm⁻¹, 3.7 km/s, 88 ps, 4.7%; branch 3 at q = (0, 1/3, 0), ×2, 61 cm⁻¹, 7.0 km/s, 18 ps, 4.1%; branch 3 at q = (0, 1/3, 1/7), ×4, 73 cm⁻¹, 6.2 km/s, 12 ps, 3.7%; branch 1 at q = (0, 1/3, 0), ×2, 27 cm⁻¹, 3.2 km/s, 74 ps, 3.6%; branch 3 at q = (0, 0, 1/7), ×2, 54 cm⁻¹, 6.8 km/s, 19 ps, 3.5%; branch 1 at q = (1/3, 0, 1/7), ×4, 44 cm⁻¹, 3.3 km/s, 31 ps, 3.4%; branch 2 at q = (0, 1/3, 0), ×2, 29 cm⁻¹, 3.4 km/s, 57 ps, 3.1%; branch 2 at q = (1/3, 1/3, 1/7), ×8, 62 cm⁻¹, 3.7 km/s, 13 ps, 2.8%. The modes nearest Γ also stand for the longer waves that the mesh misses, so their shares, and those of the lowest frequencies, depend on the mesh.", "It would be 10% higher without four-phonon scattering, the same with one isotope of each element, and the same by relaxation times. Tunnelling between modes gives 11% of it, or 0.64 W/(m K), which is left out of the shares of the heat above. Our own correction for the longest sound waves, which phono3py's mesh samples poorly, gives 17% of the conductivity. In grains of 100 nm, whose walls scatter every phonon, it is 3.85 W/(m K), or 66% as much. That includes 0.64 W/(m K) of tunnelling, which was calculated again with the walls' scattering added to the modes' widths. Of the heat in those grains, tunnelling aside, half is carried below 77 cm⁻¹ and nine tenths below 220, and the lowest three branches carry 63%. With tunnelling, the conductivity within such a grain is 3.22 W/(m K) along a, 3.68 along b and 4.66 along c. Tunnelling isn't calculated again for the mean values without four-phonon scattering and with one isotope of each element, but is held at 0.64 W/(m K).", "By the fitted force constants, the lowest optical mode at Γ is 82 cm⁻¹, with 43% of its kinetic energy on As (43% on As2), 36% on O (21% on O4 and 15% on O3) and 21% on Cr (21% on Cr2); and the lowest mode of the waves that double the cell, at q = (1/2, 1/2, 0), is 63 cm⁻¹, moving the atoms mostly along c, with 40% of its kinetic energy on As (31% on As2), 35% on O (15% on O4 and 11% on O3) and 25% on Cr (20% on Cr2). A mode can be low because its atoms are heavy, so these shares needn't show which atom is held most loosely.", "A separate calculation of its harmonic spectrum, by frozen waves, found no imaginary mode at its own wavevectors.", "The remaining notes are on the crystal's structure and ground state.", "The crystal lies 17 meV per atom above another structure of this formula, one from our own calculations in space group Pbcn.", "The magnetic order is undecided, since the lowest states are too close to rank with confidence.", "The gap depends on the order: in r²SCAN+U and on the same k-points, another state, with opposed spins and no net moment, has a gap that is 0.16 eV narrower."]}, "run_times": {"this_property": ["Drawing of randomly displaced supercells: 3 s on 4 vCPUs (AMD EPYC).", "r²SCAN+U single point, 44 runs (spin-polarised): from 23 s (108 atoms, 2 k-points) to 1.7 min (180 atoms, 4 k-points) on 16 vCPUs (AMD EPYC), summing to 33 min.", "PBEsol+U single point (36 atoms, 24 k-points, spin-polarised): 35 s on 4 vCPUs (AMD EPYC).", "PBEsol+U single point (36 atoms, 96 k-points, spin-polarised): 45 s on 16 vCPUs (AMD EPYC).", "PBEsol+U relaxation (36 atoms, 24 k-points, spin-polarised, 5 steps): 28 s on 16 vCPUs (AMD EPYC).", "PBEsol+U single point with band energies, 2 runs (36 atoms, 96 k-points, spin-polarised): 66 s (bands at 41 k-points) and 97 s (bands at 61 k-points) on 16 vCPUs (AMD EPYC).", "PBEsol+U DFPT permittivity and Born charges with their ground state (36 atoms, 45 k-points, further k-points of its own for the field's response, spin-polarised): 3.0 min on 16 vCPUs (AMD EPYC).", "phono3py and FourPhonon, phonon Boltzmann transport with three-phonon scattering and randomly sampled four-phonon processes, after a fit of force constants to given forces (36 atoms, 126 three-phonon q-points): 10 min on 16 vCPUs (AMD EPYC).", "Together these used 14 vCPU-hours."]}}